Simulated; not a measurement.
{"material": "amorphous SiO₂/largely crystalline HfO₂ with an oxide layer of Th, at 3.6×10¹⁴ cations/cm²", "family": "thinner and thicker dipole layers between amorphous silica and largely crystalline hafnia", "design": {"dopant": "Th", "codopant": null, "share": 50, "cations": 4}, "added_cations_1e14_per_cm2": {"Th": 3.63}, "method": "Learned potentials made this structure. NEP89 quenched the two films, and PET-MAD relaxed them, and then, with every mass set to 25 u, melted the middle of the stack at 5000 K, held it at 3200 K for 4.5 ps, cooled it to 1400 K in 9 ps and then to 100 K, and relaxed it. r²SCAN at 500 eV (PAW, Γ point, dipole correction) then relaxed it for up to 12 steps, towards 0.12 eV/Å. Atoms tagged 0 stayed where the potentials put them, and those tagged 2 moved as one body. The undoped stacks' and crystalline oxides' values were calculated beforehand in the DFT code, with the same PAW files. A threshold shift is the vacuum step of a blank, which is the same stack with a layer of HfO₂, less this stack's. The blank's layer has as many cations as this one. What HSE06 adds to the blank is taken from a blank with eight. No cell was tested for whether bonds still join the silica to the hafnia.", "check_against_measurements": "At this dose the method failed its check. With La, Al and Y, mean shifts from the blank were 0.165 V off, where predicting no shift gives 0.166, though the three came out in the measured order. From the stack with no layer, which wasn't the check's zero, they were 0.05 V off. The measured values were interpolated or scaled from other doses, and the other elements and quantities are unchecked at this one. No measured shift was compared for Th.", "limits": "There is no silicon channel, gate metal or fixed charge, and the layer was put at the interface by hand. The potentials have no explicit long-range electrostatics. PET-MAD's energies favour large dipoles more than r²SCAN's do, so it probably exaggerates differences between layers. The slab's free faces can set its gap. The melt's height is fixed by an assumed volume for each oxide, which the added thickness mostly repeats.", "note": "This is one small glass. Its step scatters from glass to glass by 0.6 to 1.2 V, depending on the layer, so only the mean of many is a prediction. A state's shares are as the DFT code divides it among the atoms, and another division would give other shares.", "zero_of_the_shifts": "The blank only adds HfO₂ to HfO₂, which should shift nothing, yet its vacuum step lies 0.21 ± 0.05 V from that of the stack with no layer, for an unknown cause. So the zero of these shifts is unsure by about that much, and those from the blank were mostly more negative than the measured ones.", "threshold_shift_of_all_cells_V": {"mean": -0.391, "standard_error": 0.071, "cells": 128, "mean_from_the_stack_with_no_layer": -0.178}, "r2SCAN": {"vacuum_step_hafnia_less_silica_eV": -1.93, "slab_gap_eV": 3.988, "highest_filled_state_shares": {"O": 0.95, "Si": 0.0, "Hf": 0.03, "Th": 0.01}, "lowest_empty_state_shares": {"O": 0.38, "Si": 0.0, "Hf": 0.61, "Th": 0.0}, "threshold_shift_V": -0.441, "largest_force_left_eV_per_angstrom": 0.072, "dopants": {"Th": {"effective_coordination_number": 5.29, "oxygen_bond_angstrom": 2.321, "share_of_its_oxygens_on_Si": 0.45, "share_of_its_oxygens_on_Hf": 0.64}}, "Si_O_Si_bridges": 42, "oxygens_on_one_Si": 12, "O_O_bonds": 0}, "structure_from_the_learned_potentials": {"cell_angstrom": [10.5, 10.5, 29.0], "elements": "O O Si O Si Si Si O O O O Si O O O O O O O Si O Si O Si O Si Si O O Si O Si O O O O O Si O O Si O Si Si O O Si O O O O Si Si O O O Si O Si O O O O O O O O Si O Si Si O O O O O Hf O O Hf Hf Hf O O Hf O O O O O Hf O O Hf Hf Hf Hf O O O O O Hf O Hf O O O Hf O O O O O O O Hf Hf Hf Hf Hf O Hf Hf O O O O O O Hf O O Hf O O O Hf O O Hf O O O Th O Th Th O O O O O Th O O", "tags": "101011100100100101101010100100100100001110111010000001001110011101100010112121111111211222211212121111211221211222221111112121111111211112211111111111111111", "positions_angstrom": [[3.339, 1.33, 10.255], [4.858, 1.587, 7.872], [5.036, 6.899, 9.727], [4.294, 5.002, 6.95], [1.583, 4.255, 14.031], [2.839, 0.075, 11.195], [4.399, 3.219, 13.812], [9.667, 4.363, 6.355], [8.791, 8.791, 8.498], [0.713, 3.498, 15.124], [9.619, 6.216, 8.018], [8.195, 3.984, 6.976], [4.61, 5.909, 10.957], [8.882, 0.385, 5.404], [7.023, 5.058, 6.62], [0.638, 4.498, 12.684], [2.601, 3.229, 6.139], [6.656, 10.227, 14.639], [7.813, 2.386, 11.001], [2.325, 1.642, 6.24], [1.784, 5.796, 14.529], [7.65, 1.052, 6.249], [4.622, 9.748, 16.507], [9.894, 7.629, 8.755], [10.268, 8.183, 13.923], [5.708, 5.776, 7.207], [1.197, 8.036, 6.479], [9.146, 3.033, 13.426], [0.794, 8.129, 8.076], [0.125, 5.529, 6.924], [5.946, 8.063, 10.423], [8.999, 10.402, 8.504], [2.305, 1.253, 7.843], [6.945, 4.782, 10.743], [0.942, 1.291, 5.497], [7.701, 0.554, 7.801], [5.988, 5.991, 8.795], [3.509, 1.893, 8.75], [9.371, 0.378, 9.981], [5.148, 8.593, 12.972], [5.805, 5.16, 11.798], [0.524, 9.231, 5.626], [5.307, 9.198, 11.385], [5.484, 7.152, 13.754], [2.822, 3.405, 13.439], [8.339, 3.732, 8.572], [2.623, 7.032, 13.814], [3.242, 3.494, 8.759], [4.696, 9.592, 7.316], [5.389, 7.23, 6.546], [7.774, 2.646, 6.197], [4.857, 0.524, 6.614], [4.173, 8.086, 7.223], [9.421, 4.384, 10.971], [3.883, 7.493, 8.717], [3.593, 0.827, 5.631], [8.072, 3.754, 10.204], [4.085, 6.356, 13.674], [10.049, 3.388, 12.115], [1.544, 5.079, 7.584], [6.196, 0.616, 5.716], [1.236, 10.285, 11.049], [5.332, 3.834, 12.601], [10.013, 7.453, 10.342], [0.556, 6.672, 5.858], [3.825, 9.358, 10.731], [6.495, 6.245, 12.853], [10.387, 0.167, 5.984], [2.803, 8.039, 6.363], [2.924, 4.26, 7.354], [10.314, 0.57, 11.281], [10.269, 0.291, 7.594], [5.087, 2.782, 20.331], [8.406, 1.014, 20.757], [6.13, 4.554, 21.773], [0.654, 7.967, 19.394], [1.856, 6.301, 22.75], [5.135, 6.32, 20.228], [9.483, 0.788, 15.599], [1.777, 6.327, 18.834], [3.813, 4.203, 17.045], [9.393, 2.834, 15.598], [4.528, 4.016, 15.188], [8.485, 8.256, 20.702], [9.541, 1.052, 22.527], [9.615, 9.908, 18.783], [9.39, 8.724, 16.491], [6.129, 1.054, 21.78], [8.327, 2.802, 22.874], [3.185, 8.052, 22.711], [7.018, 6.306, 21.154], [4.977, 1.697, 13.932], [3.149, 4.436, 19.055], [1.856, 9.798, 22.753], [4.117, 8.049, 20.868], [7.019, 2.803, 21.155], [1.58, 2.85, 19.057], [8.325, 6.296, 22.87], [10.243, 6.284, 17.868], [0.647, 4.611, 19.447], [2.741, 8.419, 14.657], [2.614, 9.714, 20.912], [9.542, 4.552, 22.514], [3.016, 6.111, 17.141], [3.412, 0.8, 17.136], [3.181, 1.05, 22.7], [0.104, 2.794, 21.811], [5.864, 7.442, 15.274], [7.019, 9.804, 21.158], [8.583, 4.487, 20.782], [2.625, 6.32, 20.848], [8.324, 9.798, 22.88], [0.103, 6.3, 21.814], [0.103, 9.798, 21.823], [6.128, 8.054, 21.781], [0.816, 4.547, 23.587], [4.128, 4.547, 20.869], [4.128, 1.05, 20.878], [7.752, 9.935, 16.289], [9.191, 4.709, 18.69], [6.694, 3.063, 17.133], [7.369, 2.537, 15.276], [9.541, 8.052, 22.523], [9.122, 7.908, 18.478], [3.183, 4.554, 22.699], [3.378, 7.974, 18.929], [8.451, 4.223, 16.826], [1.644, 10.002, 17.362], [3.008, 0.927, 19.126], [10.15, 2.759, 17.887], [4.326, 10.255, 14.345], [5.159, 9.802, 20.233], [0.815, 1.052, 23.596], [9.094, 1.325, 18.854], [2.365, 2.695, 17.229], [7.111, 8.578, 17.746], [7.631, 2.971, 19.082], [1.854, 2.799, 22.748], [0.814, 8.046, 23.595], [7.912, 6.293, 19.176], [1.25, 9.893, 19.297], [4.886, 2.214, 17.235], [1.904, 7.215, 12.377], [2.633, 2.791, 20.917], [10.289, 6.821, 12.336], [9.427, 0.196, 12.577], [0.675, 9.706, 15.243], [7.368, 1.331, 13.003], [6.161, 0.008, 11.633], [0.516, 1.238, 19.74], [5.651, 4.836, 17.516], [0.283, 2.14, 11.438], [3.186, 0.174, 12.752], [5.043, 7.539, 17.366], [7.571, 0.992, 17.522], [2.718, 0.604, 15.254]]}, "structure_after_r2SCAN": {"cell_angstrom": [10.5, 10.5, 29.0], "elements": "O O Si O Si Si Si O O O O Si O O O O O O O Si O Si O Si O Si Si O O Si O Si O O O O O Si O O Si O Si Si O O Si O O O O Si Si O O O Si O Si O O O O O O O O Si O Si Si O O O O O Hf O O Hf Hf Hf O O Hf O O O O O Hf O O Hf Hf Hf Hf O O O O O Hf O Hf O O O Hf O O O O O O O Hf Hf Hf Hf Hf O Hf Hf O O O O O O Hf O O Hf O O O Hf O O Hf O O O Th O Th Th O O O O O Th O O", "tags": "101011100100100101101010100100100100001110111010000001001110011101100010112121111111211222211212121111211221211222221111112121111111211112211111111111111111", "positions_angstrom": [[3.376, 1.351, 10.259], [4.858, 1.587, 7.872], [5.064, 6.934, 9.717], [4.294, 5.002, 6.95], [1.729, 4.343, 13.908], [2.884, 0.084, 11.176], [4.561, 3.299, 13.748], [9.667, 4.363, 6.355], [8.791, 8.791, 8.498], [0.847, 3.596, 14.995], [9.619, 6.216, 8.018], [8.195, 3.984, 6.976], [4.692, 5.966, 10.983], [8.882, 0.385, 5.404], [7.023, 5.058, 6.62], [0.823, 4.534, 12.537], [2.601, 3.229, 6.139], [6.808, 10.346, 14.565], [7.873, 2.463, 10.963], [2.325, 1.642, 6.24], [1.871, 5.894, 14.404], [7.65, 1.052, 6.249], [4.734, 9.927, 16.412], [9.894, 7.629, 8.755], [10.484, 8.293, 13.849], [5.708, 5.776, 7.207], [1.197, 8.036, 6.479], [9.288, 3.145, 13.319], [0.794, 8.129, 8.076], [0.125, 5.529, 6.924], [6.006, 8.105, 10.369], [8.999, 10.402, 8.504], [2.305, 1.253, 7.843], [7.085, 4.914, 10.726], [0.942, 1.291, 5.497], [7.701, 0.554, 7.801], [5.988, 5.991, 8.795], [3.509, 1.893, 8.75], [9.382, 0.365, 9.99], [5.249, 8.659, 12.927], [5.935, 5.254, 11.776], [0.524, 9.231, 5.626], [5.387, 9.254, 11.331], [5.612, 7.245, 13.734], [2.996, 3.514, 13.365], [8.339, 3.732, 8.572], [2.754, 7.15, 13.755], [3.242, 3.494, 8.759], [4.696, 9.592, 7.316], [5.389, 7.23, 6.546], [7.774, 2.646, 6.197], [4.857, 0.524, 6.614], [4.173, 8.086, 7.223], [9.545, 4.424, 10.872], [3.883, 7.493, 8.717], [3.593, 0.827, 5.631], [8.149, 3.829, 10.185], [4.212, 6.45, 13.714], [10.2, 3.448, 12.004], [1.544, 5.079, 7.584], [6.196, 0.616, 5.716], [1.287, 10.283, 10.985], [5.516, 3.901, 12.557], [10.032, 7.477, 10.337], [0.556, 6.672, 5.858], [3.891, 9.389, 10.712], [6.613, 6.331, 12.839], [10.387, 0.167, 5.984], [2.803, 8.039, 6.363], [2.924, 4.26, 7.354], [10.39, 0.598, 11.234], [10.269, 0.291, 7.594], [5.224, 3.052, 20.197], [8.539, 1.278, 20.623], [6.269, 4.823, 21.627], [0.787, 8.217, 19.258], [1.994, 6.569, 22.604], [5.283, 6.596, 20.058], [9.598, 0.974, 15.504], [1.912, 6.574, 18.685], [3.948, 4.421, 16.936], [9.507, 3.012, 15.486], [4.731, 4.094, 15.12], [8.621, 8.51, 20.569], [9.679, 1.32, 22.382], [9.748, 10.168, 18.64], [9.533, 8.934, 16.363], [6.267, 1.322, 21.635], [8.465, 3.07, 22.729], [3.324, 8.321, 22.566], [7.157, 6.575, 21.009], [5.091, 1.762, 13.832], [3.278, 4.69, 18.926], [1.994, 10.066, 22.608], [4.244, 8.322, 20.731], [7.158, 3.072, 21.01], [1.711, 3.093, 18.92], [8.463, 6.565, 22.724], [10.394, 6.524, 17.716], [0.778, 4.859, 19.314], [2.843, 8.536, 14.606], [2.752, 9.969, 20.777], [9.681, 4.821, 22.369], [3.175, 6.334, 17.006], [3.55, 1.005, 17.021], [3.32, 1.319, 22.555], [0.243, 3.063, 21.666], [6.04, 7.57, 15.231], [7.158, 10.073, 21.012], [8.721, 4.769, 20.641], [2.769, 6.578, 20.713], [8.463, 10.067, 22.735], [0.242, 6.568, 21.668], [0.241, 10.066, 21.677], [6.267, 8.322, 21.636], [0.954, 4.816, 23.442], [4.265, 4.816, 20.729], [4.263, 1.323, 20.737], [7.918, 10.173, 16.202], [9.328, 4.967, 18.535], [6.812, 3.284, 16.999], [7.48, 2.72, 15.154], [9.68, 8.321, 22.378], [9.274, 8.162, 18.326], [3.322, 4.822, 22.554], [3.505, 8.214, 18.796], [8.578, 4.448, 16.682], [1.756, 10.262, 17.235], [3.126, 1.171, 19.006], [10.296, 3.001, 17.746], [4.443, 10.343, 14.282], [5.294, 10.068, 20.095], [0.954, 1.321, 23.451], [9.236, 1.584, 18.728], [2.507, 2.928, 17.102], [7.268, 8.87, 17.687], [7.772, 3.237, 18.961], [1.993, 3.068, 22.602], [0.953, 8.315, 23.449], [8.041, 6.552, 19.02], [1.374, 10.152, 19.164], [5.023, 2.42, 17.201], [2.092, 7.321, 12.294], [2.777, 3.055, 20.78], [10.476, 6.88, 12.312], [9.576, 0.295, 12.593], [0.821, 9.91, 15.07], [7.471, 1.426, 12.939], [6.231, 0.066, 11.597], [0.644, 1.499, 19.634], [5.774, 5.076, 17.408], [0.38, 2.17, 11.325], [3.185, 0.195, 12.738], [5.237, 7.699, 17.328], [7.71, 1.264, 17.412], [2.865, 0.792, 15.155]]}, "run_times": ["melt and quench of 2 cells with the learned potential PET-MAD, 64 runs (156 atoms): 2,173 to 4,870 s each on 4 vCPUs (AMD EPYC, Intel Xeon).", "r²SCAN relaxation, 128 runs (156 atoms): 116 to 802 s each on 16 vCPUs (AMD EPYC, Intel Xeon).", "HSE06 single point, 4 runs (156 atoms): 356 to 681 s each on 16 vCPUs (AMD EPYC, Intel Xeon)."]}